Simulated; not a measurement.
{"fragment": "Ti(CH3)2Cp", "formula": "TiC7H11", "abbreviations": {"Cp": "cyclopentadienyl, C5H5"}, "face": "Ti₅Si₃(0001)", "about": "Part of a network of reactions for the thermal atomic layer deposition of Ti5Si3 on itself. The slab was cut from the crystal at rev-vdW-DF2's lattice (a = 7.444, c = 5.105 Å), and is 7.7 Å thick, with its lowest 53% of atoms held and Si and Ti outermost. In rev-vdW-DF2 it had the lowest surface energy of 13 endings of 3 low-index faces that aren't polar, each in its smallest cell, at chemical potentials midway between those of the film's equilibria with its two neighbouring solids. It's a magnet in rev-vdW-DF2, with up to 0.3 μB on an atom, and the learned potentials that proposed its structures take no spin. In rev-vdW-DF2's tests of this slab with Cl, CO and an adatom, a finer k-mesh than the energies' moved an energy of adsorption by up to 0.005 eV (0.2%), and more held layers by 0.08 eV (3.8%), where the percentages are of those energies' mean size. The moments lie in the slab's held underside, and the calculated crystal has none. They vary by a few μB a cell with the method and the k-mesh, at little cost in energy. r²SCAN+rVV10 would make the clean slab a stronger magnet, and 10 meV an atom lower than without spin, but that state isn't used.", "method": "Plane-wave PAW DFT. rev-vdW-DF2 made the structures and vibrations, from starts that learned potentials proposed, and r²SCAN+rVV10, optB88-vdW and RPBE are single points on those structures. optB88-vdW is close kin to rev-vdW-DF2, so their agreement shows little, and RPBE has no dispersion, so it binds large fragments too weakly. A star marks what is adsorbed. Each fragment is alone in its cell on a clean face, where a film that grows is crowded and rough. Energies are electronic, with no zero-point energy unless they say so. The slab is Ti54Si36, with its lowest 48 atoms held, in a cell of 1.44 nm² by 25 Å, with a dipole correction. Its k-mesh is 2×2 shifted for structures and 3×3 shifted for energies, which are extrapolated from a Gaussian smearing of 0.2 eV. Each energy had a search for lower electronic states. rev-vdW-DF2's also tested for a magnet, and the other methods have spin only where it found one. Free molecules and solids were relaxed in rev-vdW-DF2 too, in cells and meshes of their own, and each method has one cutoff for them and the slab. Atoms count as bonded within 1.22 times the sum of their covalent radii plus 0.1 Å, and hollows of different stacking aren't told apart. Wavenumbers are with the slab held still, so by the reduced mass the stretch of a bond to one of its atoms is too low, by up to about half where that atom is much the lighter.", "search": "The learned potential PET-MAD relaxed 112 starts, which were made by docking it at random sites. It then tried 96 changes to the lowest. Another learned potential relaxed 144 more starts. DFT relaxed 3 of the proposed structures. Its state came from none of those searches' starts, but from a second search or a saddle's descent.", "known_errors": ["Against 9 binding energies of H, O and small molecules on Ru, Rh and Ir, derived from measurements, the mean absolute error was 0.33 eV (29% of the mean size) in rev-vdW-DF2, 0.49 (43%) in r²SCAN+rVV10, 0.33 (29%) in optB88-vdW and 0.29 (25%) in RPBE. In rev-vdW-DF2, all of them were too strong. RPBE's error is mostly that of NH₃ and two alkanes, which it binds too weakly or not at all. In rev-vdW-DF2, 7 differences between them of over 0.2 eV (0.61 on average) were 25% off, and 100% had the right sign. So rev-vdW-DF2 missed our pass mark (0.2 eV and 25%, with differences under 50% off and 85% right in sign). Trends between faces are barely tested. No measured case had a halogen, a precursor or a large ligand, or was on Mo or a compound.", "In all 26 whole reactions that were checked against tabulated enthalpies (of metal halides, carbonyls and RuO₄), all four methods put the way from the gaseous precursor to the film too far uphill, by a mean 1.6 to 1.9 eV a molecule (47% to 57% of the mean size). Their spread doesn't show this error, and how it's shared among the steps is unknown.", "A random 75 early fragments were searched again, about three times as hard and from another seed. In rev-vdW-DF2 that found a state over 0.1 eV lower (3% of a mean formation energy) in 6 of them, by at most 0.8 eV. The larger ones among them had had about 50 to 65 starts on PET-MAD, where later ones have 112."], "first_starts_that_became_something_else_on_PET-MAD": {"Ti(CH3)(Cp)* + CH3*": 6, "Ti(cyclo[CCHCHCHCH])(CH3)2* + H*": 2, "Ti(cyclo[CH2CHCHCHCHCH])(CH3)* + H*": 2, "Ti(Cp)* + 2 CH3*": 1, "others": 2}, "formation_energy_eV": {"reaction": "Ti(solid) + 7 CH4(g) → Ti(CH3)2(Cp)* + 8.5 H2(g)", "rev-vdW-DF2": 3.43, "r²SCAN+rVV10": 3.95, "optB88-vdW": 3.46, "RPBE": 6.21, "range": "2.78 eV, 65% of their mean size (0.52 eV without RPBE)", "signs": "agree"}, "in_rev-vdW-DF2": {"bonded": "Ti to 3 Si and 4 Ti; C to 1 Ti (×4); H to 1 Ti; C to 3 Ti", "bonds_to_the_slab_Å": {"Ti1–Si(s)": [2.62, 2.73, 2.99], "Ti1–Ti(s)": [2.69, 3.04, 3.06, 3.21], "C2–Ti(s)": [2.19], "H5–Ti(s)": [2.13], "C6–Ti(s)": [2.35], "C14–Ti(s)": [2.26], "C16–Ti(s)": [2.33, 2.44, 2.55], "C18–Ti(s)": [2.22]}, "own_bonds_Å": {"Ti1–C2": 2.38, "Ti1–C6": 2.31, "Ti1–C10": 2.31, "C10–C12": 1.42, "C12–C14": 1.4, "C14–C16": 1.49, "Ti1–C18": 2.56, "C10–C18": 1.47, "C16–C18": 1.55}, "bader_charge_e": -0.97, "bader_charges_e": {"Ti1": 1.39, "C2": -0.54, "C6": -0.53, "C10": -0.24, "C12": -0.01, "C14": -0.24, "C16": -0.45, "C18": -0.36}, "work_function_eV": {"clean": 4.54, "with_it": 3.94}, "d_band_centre_of_the_bonded_atoms_when_clean_eV": 0.99, "moment_of_the_cell_μB": {"clean": 2.07, "with_it": 1.54}, "largest_move_of_a_slab_atom_Å": 0.37, "wavenumbers_cm-1": "109 121 128 154 177 186 199 213 225 240 265 279 283 292 304 352 381 465 510 522 539 564 595 601 639 720 752 796 856 880 910 987 1003 1041 1054 1092 1160 1197 1208 1274 1331 1339 1355 1365 1389 1406 2587 2662 2739 2863 2934 2967 2976 2991 2998 3020 3104", "poses_and_their_eV_above_it_on_the_structures_mesh": [["Ti to 3 Si and 4 Ti; C to 1 Ti (×4); H to 1 Ti; C to 3 Ti", 0.0], ["Ti to 3 Si and 4 Ti; C to 1 Ti (×3); H to 1 Ti (×3)", 0.34], ["Ti to 3 Ti; C to 1 Ti (×3)", 0.64]], "structure_Å": "Ti1 0.00 0.00 1.38; C2 0.68 -2.12 2.23; H3 -0.10 -2.79 2.62; H4 0.98 -1.44 3.05; H5 1.61 -2.74 2.07; C6 1.74 1.20 2.32; H7 2.31 2.17 2.25; H8 2.41 0.49 2.83; H9 0.93 1.49 3.02; C10 -1.72 -0.25 2.91; H11 -1.09 0.03 3.76; C12 -2.51 -1.42 2.92; H13 -2.28 -2.33 3.48; C14 -3.66 -1.26 2.14; H15 -4.54 -1.92 2.23; C16 -3.71 0.10 1.55; H17 -4.60 0.71 1.89; C18 -2.37 0.72 2.02; H19 -2.39 1.78 2.30; Ti(s) 0.32 0.10 -1.28; Ti(s) 2.37 1.76 0.12; Ti(s) 0.77 -2.67 0.11; Ti(s) -2.41 0.96 -0.19; Si(s) 2.44 -0.80 -0.14; Si(s) -1.44 -1.41 -0.29; Si(s) -0.09 2.32 -0.05; Ti(s) -3.95 -1.72 -0.05; Ti(s) -5.45 0.93 -0.12"}, "doubts": ["Some of these results are doubtful; see the notes after them."], "notes_on_the_results": {"doubts": ["It has no spin in r²SCAN+rVV10, which would make the slab a stronger magnet. Its energy includes rev-vdW-DF2's change with spin less the clean slab's, of -0.02 eV.", "It had the program's warning on its electronic state: unconfirmed state."]}, "run_times": ["a search for a fragment's poses with the learned potential PET-MAD (109 atoms): 1,041 s on 16 vCPUs (Intel Xeon).", "relaxations with a learned potential, and not DFT (109 atoms): 32 s on one shared H100.", "rev-vdW-DF2 relaxation of a slab, 4 runs (90 to 109 atoms): 360 to 1,825 s each on 16 vCPUs (AMD EPYC, Intel Xeon).", "rev-vdW-DF2 single point on a slab, with a search for lower electronic states, 4 runs (90 to 109 atoms): 38 to 9,352 s each on 16 vCPUs (AMD EPYC, Intel Xeon).", "r²SCAN+rVV10 single point on a slab, with a search for lower electronic states, 2 runs (90 to 109 atoms): 261 to 334 s each on 16 vCPUs (AMD EPYC, Intel Xeon).", "optB88-vdW single point on a slab, with a search for lower electronic states (90 atoms): 889 s on 16 vCPUs (AMD EPYC).", "RPBE single point on a slab, with a search for lower electronic states (90 atoms): 1,175 s on 16 vCPUs (AMD EPYC).", "rev-vdW-DF2 single point on a slab, with a search for lower electronic states (109 atoms): 1,829 s on 32 vCPUs (Intel Xeon).", "rev-vdW-DF2 force constants of an adsorbate by finite differences in the DFT code, 4 runs (109 atoms): 1,238 to 3,569 s each on 16 vCPUs (AMD EPYC, Intel Xeon).", "optB88-vdW single point on a slab, with a search for lower electronic states (109 atoms): 1,194 s on 32 vCPUs (Intel Xeon).", "RPBE single point on a slab, with a search for lower electronic states (109 atoms): 528 s on 32 vCPUs (AMD EPYC)."]}